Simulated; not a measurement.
{"formula": "Cs2LiCu3F12", "space_group": "R-3m", "property": "Bader charges", "method": {"name": "r²SCAN, with Bader's analysis of the density", "program": "our DFT code", "known_error": "In our tests on over 100 crystals, our DFT code's and VASP's mean charges of an element differed by 0.01 e in the median, and by about 0.3 e at most, in perchlorates, where our DFT code's match a calculation with all the electrons."}, "notes": ["Sites are numbered by element in the order of the structure's list, and are given only where an element's atoms differ by 0.05 e or more.", "A Bader charge is not an oxidation state: in a salt it's usually smaller, and in an alloy it also counts how the atoms share the space.", "Our own script averages the atoms' charges, and gives any maximum of the density on a bond between two like atoms of a non-metal or metalloid to those atoms.", "The remaining notes are on the crystal's structure and ground state.", "r²SCAN can choose the wrong magnetic order, or give one to a crystal that really has none."], "caution": "The crystal's structure or ground state is in some doubt; see the notes after the results.", "values": {"mean_charges_e": {"Cs": 0.95, "Li": 0.92, "Cu": 1.76, "F": -0.68}, "charges_of_unlike_sites_e": {"F1": -0.65, "F2": -0.7}, "mean_basin_volumes_Å3": {"Cs": 35.5, "Li": 3.0, "Cu": 7.0, "F": 13.7}}, "structure": {"cell": {"a": 7.146, "c": 17.593}, "sites": [["Cs", "6c", 0, 0, 0.3715], ["Li", "3a", 0, 0, 0], ["Cu", "9d", 0.5, 0, 0.5], ["F", "18h", 0.1288, 0.8712, 0.1858], ["F", "18h", 0.1361, 0.8639, 0.9359]], "relaxed_in": "r²SCAN", "starting_structure": "a calculated one from the Alexandria database"}, "ground_state": {"method": "r²SCAN", "program": "our DFT code", "energy_above_hull_meV_per_atom": 0, "magnetic_order": "antiferromagnetic"}, "notes_on_the_results": {"notes": ["The remaining notes are on the crystal's structure and ground state.", "In rougher runs, whose k-points may differ, another magnetic order lies only 0.8 meV per Cu above the one that is given, and has a gap in r²SCAN that is about 0.4 eV narrower.", "A non-collinear magnetic order, of which none was calculated, is likely to be lower.", "In its magnetic order, a distortion shifts atoms by up to 0.05 Å, which is averaged out in the structure that is given.", "Without a U, the gap in r²SCAN of a compound with moments on an open d shell can be several times too narrow."]}, "run_times": {"this_property": ["Our DFT code, r²SCAN single point with Bader charges (36 atoms, 108 k-points, spin-polarised): 2.0 min on 16 vCPUs (Intel Xeon)."]}}